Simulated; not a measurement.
{"formula": "C12H10CdN2O8", "space_group": "P2/c", "property": "point defect", "of": {"defect": "O vacancy", "site": ["O", "4g", 0.253, 0.0512, 0.2042]}, "method": {"name": "r²SCAN+rVV10 supercell at one k-point, searched from several starting structures in PBEsol, corrected for its size, and set against HSE06's band edges", "program": "VASP 6.6.1, with our DFT code for the band edges and the permittivity, and pydefect 0.10.1 for the correction", "known_error": "Seven anion vacancies' levels were 0.6 eV from measured ones on average; formation energies were 0.5 eV off for Schottky and Frenkel pairs, nearly all in halides, and a like calculation of neutral oxygen vacancies was 0.8 eV off."}, "notes": ["The remaining notes are on the crystal's structure and ground state.", "The gap in r²SCAN+rVV10 is typically 20 to 30% too narrow, by our tests."], "caution": "Some of these results are doubtful; see the notes after them.", "values": {"host_band_gap_eV": 3.53, "stable_charges": [0], "transition_levels": [], "formation_energy_with_fermi_level_at_valence_band_top_eV": {"0": -1.61}, "formation_energy_with_fermi_level_in_mid_gap_eV": -1.61, "growth_for_these_energies": {"chemical_potentials_from_elements_at_0_K_eV": {"O": -2.37}, "in_equilibrium_with": ["the phases into which the crystal would decompose, in its place", "elemental C", "solid (NH₄)₄(CO₃)(HCO₃)₂·H₂O from the Materials Project", "solid H₂O from the Materials Project", "solid NH₄HCO₃ from the Materials Project"]}}, "structure": {"cell": {"a": 8.299, "b": 7.274, "c": 10.585, "beta": 93.49}, "sites": [["N", "4g", 0.3508, 0.131, 0.1302], ["H", "4g", 0.0816, 0.2535, 0.5337], ["H", "4g", 0.1197, 0.1005, 0.6403], ["H", "4g", 0.2014, 0.071, 0.9725], ["H", "4g", 0.3559, 0.3565, 0.5916], ["H", "4g", 0.3853, 0.2082, 0.8222], ["Cd", "2e", 0, 0.5786, 0.25], ["C", "4g", 0.2555, 0.3874, 0.3465], ["C", "4g", 0.3155, 0.1327, 0.0033], ["C", "4g", 0.4042, 0.2921, 0.3996], ["C", "4g", 0.4191, 0.2116, 0.9226], ["C", "4g", 0.4377, 0.2908, 0.5297], ["C", "4g", 0.488, 0.2137, 0.1806], ["O", "4g", 0.0405, 0.1951, 0.6095], ["O", "4g", 0.1315, 0.388, 0.41], ["O", "4g", 0.253, 0.0512, 0.2042], ["O", "4g", 0.2604, 0.4717, 0.2428]], "relaxed_in": "r²SCAN+rVV10", "starting_structure": "a measured one from the Crystallography Open Database"}, "ground_state": {"method": "r²SCAN+rVV10", "program": "our DFT code", "energy_above_hull_meV_per_atom": 294, "magnetic_order": "none"}, "notes_on_the_results": {"notes": ["Its formation energy is below zero at every Fermi level, so either the crystal takes up this defect in bulk, or a competing phase that would limit it isn't listed.", "Charges from +2 to −2 were calculated, in a supercell of 132 atoms whose images lie 11.0 Å apart. There, at one mean-value k-point, away from Γ, VASP relaxed nine defect structures with PBEsol, and then, with r²SCAN+rVV10, the best at each charge that the defect held. A relaxation stops, often at its first step in the second functional, once it is predicted to gain under 4 meV more in the first or 8 meV in the second, and that gain is counted. One that runs out of steps may have up to 50 meV left. The size correction (after Kumagai and Oba) uses a static permittivity of 4.0 to 4.6 by axis. Of three sites it is on the one that is lowest at a charge of 0, by 3.05 and 3.69 eV in PBEsol. Its other charges were started only there, and on another site its levels may differ. Of the four sites that O has, only three were calculated.", "Aligned by the mean electrostatic potential, HSE06's valence-band top lies 0.46 eV below r²SCAN+rVV10's, and its conduction-band bottom 0.39 eV above r²SCAN+rVV10's, whose gap is 2.68 eV with the supercell's settings. Unless it is said below, a deep level stays put while those edges move, so its depth changes by that edge's shift.", "The defect is neutral at every Fermi level, with no level in the gap.", "At a charge of 0, its nearest N (at first 1.30 Å away) moves about 0.05 Å inwards.", "By these energies the crystal can't form from H₂, N₂ and O₂ at 1000 K and 1 bar (−0.71 eV for H, −1.03 eV for N and −1.10 eV for O), so, of the growths that its competing phases allow, the one that needs the least of those gases is taken, whether or not it is the best. These energies put the crystal 294 meV per atom above its competing phases of other formulas, so it is taken as level with them, which narrows the chemical potentials' range or fixes them.", "No growth is in equilibrium with so unstable a crystal. Its own atoms' chemical potentials are on average 0.29 eV higher than those that are used, and one element's may be many times that, which would shift the formation energies, but not the levels.", "HSE06 often makes so wide a gap too narrow, by a few tenths of an eV or, in the widest, by over 2 eV, so levels may lie further from one edge or both than is given, and one just inside the true gap may be missed. The edges' error also passes into the formation energies of charged states, and of those with a shallow or localised carrier.", "The remaining notes are on the crystal's structure and ground state.", "Its volume ends 6% smaller than in the measured structure from which it began. The calculation leaves out thermal and zero-point expansion."]}, "run_times": {"this_property": ["Our DFT code, r²SCAN single point, 2 runs (66 atoms): 14 s (18 k-points) and 15 s (75 k-points) on 16 vCPUs (AMD EPYC).", "Our DFT code, r²SCAN single point with band energies, 4 runs (66 atoms): from 11 s (18 k-points, bands at 10 k-points) to 20 s (18 k-points, bands at 46 k-points) on 16 vCPUs, summing to 62 s.", "Our DFT code, HSE06 single point with band energies (66 atoms, 18 k-points, bands at 3 k-points): 5.5 min on 32 vCPUs (Intel Xeon).", "Our DFT code, r²SCAN DFPT Γ-point phonons, permittivity and Born charges with their ground state (66 atoms, 24 k-points, further k-points of its own for the field's response): 4.6 min on 16 vCPUs (Intel Xeon).", "pydefect, finite-size charge corrections, 6 runs: 2 to 3 s each on 4 vCPUs (AMD EPYC), summing to 16 s.", "Its runs, timed or not, include those on the perfect crystal, and any on an element, but not those behind its hull of competing phases."]}}